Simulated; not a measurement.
{"formula": "Ba2BiFeS5", "space_group": "Pnma", "property": "relaxed structure and ground state", "method": {"name": "HSEsol", "program": "dft", "in_general": "The crystal is relaxed with density functional theory in a plane-wave PAW code, using HSEsol, a hybrid of PBEsol with a quarter of exact exchange at short range, with spin. DFT starts from a learned potential's guess (PET-MAD or PET-OMat) where that lies near the starting structure, and from the starting structure too where the guess goes far. A few collinear magnetic orders are tried wherever a moment survives, and the relaxation keeps the starting symmetry unless such an order lowers it. All this is at 0 K, for perfectly ordered crystals, without zero-point energy, spin–orbit coupling, a Hubbard U or long-range dispersion forces. Here r²SCAN relaxes each crystal first and searches its magnetic orders. HSEsol then relaxes it again on a coarser k-mesh, and its energy is corrected to the usual mesh by the change that r²SCAN shows between the two. In HSE06, where we tested it, that leaves an error of about 2 meV per atom in an insulator, and up to 20 in a metal. Where both functionals give a crystal no moments and a gap of over 0.15 eV, and r²SCAN shows that the coarser mesh displaces its structure, that is corrected in the same way.", "caveats": ["Spin–orbit coupling, which is left out, may narrow this gap. In our tests on 266 insulators with bismuth, pooled over methods from PBE and r²SCAN to hybrids and G₀W₀, it took 0.45 eV off the gap in the median, and up to 1.7.", "HSEsol keeps HSE06's screening length, which HSE06's authors chose partly by its agreement with 13 solids' measured band gaps, and this crystal may have been among them."]}, "values": {"volume_Å3_per_atom": 26.0, "density_g_per_cm3": 4.97, "formation_energy_eV_per_atom": -1.403, "band_gap_eV": 2.14, "least_direct_gap_eV": 2.21, "magnetic_order": "antiferromagnetic", "net_spin_moment_μB_per_formula_unit": 0.0, "largest_atomic_spin_moment_μB": 3.62}, "structure": {"cell": {"a": 12.037, "b": 8.835, "c": 8.802}, "sites": [["Ba", "8d", 0.1774, 0.0093, 0.1163], ["Bi", "4c", 0.4848, 0.25, 0.9665], ["Fe", "4c", 0.4052, 0.25, 0.327], ["S", "4c", 0.0043, 0.25, 0.9645], ["S", "4c", 0.2248, 0.25, 0.3827], ["S", "4c", 0.2862, 0.25, 0.8736], ["S", "8d", 0.0543, 0.5464, 0.6807]], "relaxed_in": "HSEsol", "starting_structure": "a measured one from the Crystallography Open Database", "before_relaxation": {"space_group": "Pnma", "cell": {"a": 12.121, "b": 8.913, "c": 8.837}, "sites": [["Ba", "8d", 0.1774, 0.0089, 0.1166], ["Bi", "4c", 0.4827, 0.25, 0.9673], ["Fe", "4c", 0.4052, 0.25, 0.3279], ["S", "4c", 0.0054, 0.25, 0.963], ["S", "4c", 0.2249, 0.25, 0.3835], ["S", "4c", 0.2854, 0.25, 0.8737], ["S", "8d", 0.0552, 0.5457, 0.6815]]}}, "measured": ["Measured at an unlisted temperature: a = 12.121 Å, b = 8.913 Å and c = 8.837 Å (Geng et al., Inorganic Chemistry, 2011; COD 4324723). The relaxed volume is 1.9% smaller. In the measured cell, the relaxed fractional coordinates put every atom within 0.03 Å of its measured place."], "notes_on_the_results": {"notes": ["Relaxed Ba₂BiFeS₅: space group Pnma, 36 atoms in the primitive cell, 26.00 Å³ per atom, 4.97 g/cm³", "Neighbours: Ba has 8 S at 3.22 to 3.33 Å. Bi has 6 S (3 at 2.53 to 2.65 and 3 at 3.04 to 3.18 Å) [1 more S at 3.80 Å]. Fe has 4 S (1 at 2.19, 1 at 2.23 and 2 at 2.27 Å) [FeS₄ tetrahedron]. S1 has 1 Fe at 2.19 Å and 4 Ba (2 at 3.25 and 2 at 3.26 Å). S2 has 1 Fe at 2.23 Å, 1 Bi at 3.18 Å and 4 Ba (2 at 3.22 and 2 at 3.30 Å). S3 has 1 Bi at 2.53 Å and 4 Ba (2 at 3.25 and 2 at 3.29 Å). S4 has 1 Fe at 2.27 Å, 2 Bi at 2.65 and 3.04 Å and 2 Ba at 3.29 and 3.33 Å. The shortest Bi–Fe distance is 3.31 Å and Ba–Fe 3.57 Å.", "Formation energy: −1.403 eV per atom, from bcc Ba (space group Im-3m), rhombohedral Bi (space group R-3m), ferromagnetic bcc Fe (space group Im-3m) and orthorhombic S₈ (space group Fddd).", "Magnetism: antiferromagnetic, with no net moment. Spins are opposed in all of the Fe–Fe pairs at 5.83 Å and in half at 6.17 Å. The moments within atomic spheres, whose radii are about 0.4 of each atom's shortest bond and so grow with it, are Fe ±3.62, S1 ±0.17, S2 ±0.14, S4 ±0.12 μB. r²SCAN searched the magnetic orders from ten collinear starts, and its best with opposed spins was then relaxed in HSEsol, as were parallel spins. In HSEsol it lies 11.1 meV per Fe below them. In r²SCAN itself, the best order with opposed spins lies 11.9 meV per Fe below parallel spins.", "r²SCAN had relaxed the crystal to 27.16 Å³ per atom.", "Band gap (HSEsol): 2.14 eV, indirect. The least direct gap is 2.21 eV. That is in the zone of the magnetic cell, which is twice as large as the crystal's primitive cell and folds its bands. Spin–orbit coupling, which is left out, may narrow this gap. In our tests on 266 insulators with bismuth, pooled over methods from PBE and r²SCAN to hybrids and G₀W₀, it took 0.45 eV off the gap in the median, and up to 1.7. On this structure r²SCAN's gap is 1.32 eV, and its least direct gap is 1.34 eV."]}, "run_times": {"this_calculation": ["The learned potential PET-OMat, first guess at the structure, which DFT may not use (36 atoms): 11 s on 4 vCPUs (AMD EPYC).", "r²SCAN single point, 15 runs (spin-polarised): from 14 s (72 atoms, 2 k-points) to 2.9 min (72 atoms, 24 k-points) on 16 vCPUs, summing to 12 min.", "r²SCAN single point, 5 runs (36 atoms): from 22 s (8 k-points, light settings) to 43 s (8 k-points, spin-polarised, light settings) on 4 vCPUs, summing to 2.9 min.", "r²SCAN relaxation (36 atoms, 18 k-points, spin-polarised, 6 steps): 35 s on 16 vCPUs (AMD EPYC).", "HSEsol single point, 4 runs (spin-polarised): from 4.5 min (36 atoms, 4 k-points) to 30 min (72 atoms, 2 k-points) on 32 vCPUs, summing to 67 min.", "PBEsol+U single point, 2 runs (spin-polarised): 30 s (36 atoms, 4 k-points) and 47 s (72 atoms, 2 k-points) on 4 vCPUs (Intel Xeon).", "HSEsol relaxation, 2 runs (spin-polarised): 18 min (36 atoms, 4 k-points, 7 steps) and 1.9 h (72 atoms, 2 k-points, 8 steps) on 32 vCPUs (AMD EPYC).", "r²SCAN single point with band energies, 3 runs (72 atoms, 32 k-points, spin-polarised): from 93 s (bands at 17 k-points) to 3.4 min (bands at 33 k-points) on 16 vCPUs, summing to 7.1 min.", "HSEsol single point with band energies (72 atoms, 2 k-points, bands at 2 k-points, spin-polarised): 62 min on 32 vCPUs (AMD EPYC).", "Together these used 146 vCPU-hours."]}}